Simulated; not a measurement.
{"formula": "MgAg2Ge", "space_group": "P4/mmm", "property": "plasma frequency and Fermi velocity", "method": {"name": "r²SCAN", "program": "The DFT code and BoltzTraP2 26.3.1", "known_error": "In our tests on 28 metals, its plasma frequencies missed the measured ones by 13% in the median and were mostly too high, most of all in the magnets Fe and FeSn, at 1.7 and 2.6 times the measured."}, "notes": ["BoltzTraP2 interpolated the bands from 270 irreducible k-points. The sums over the Fermi surface are at 300 K, without spin–orbit coupling. The plasma frequency is Drude's, unscreened. All electrons are taken to have one mean free path λ, which isn't calculated. Correlations that make electrons heavier are left out."], "structure": {"cell": {"a": 4.113, "c": 4.151}, "sites": [["Mg", "1a", 0, 0, 0], ["Ag", "2e", 0, 0.5, 0.5], ["Ge", "1c", 0.5, 0.5, 0]], "relaxed_in": "r²SCAN", "starting_structure": "a calculated one from the Alexandria database"}, "values": {"plasma_frequency_eV": 7.47, "rms_fermi_velocity_1e5_m_per_s": 11.5, "resistivity_times_mean_free_path_1e-16_ohm_m2": 10.4, "lowest_plasma_frequency_eV": 7.35, "highest_plasma_frequency_eV": 7.72, "resistivity_times_mean_free_path_along_best_axis_1e-16_ohm_m2": 9.98, "resistivity_times_mean_free_path_along_worst_axis_1e-16_ohm_m2": 10.7}, "ground_state": {"method": "r²SCAN", "program": "dft", "energy_above_hull_meV_per_atom": 100, "magnetic_order": "none"}, "notes_on_the_results": {"notes": ["The plasma frequency is 7.35 eV in the ab plane and 7.72 along c, with a root mean square of 7.47. On their own k-mesh, these sums have 0.28 states per eV and atom at the Fermi level.", "The resistivity times λ is 10.7 × 10⁻¹⁶ Ω m² in the ab plane and 9.98 along c, with a harmonic mean of 10.4."]}, "run_times": {"this_property": ["r²SCAN single point with band energies, 3 runs (4 atoms, 588 k-points): from 6 s (bands at 112 k-points) to 9 s (bands at 320 k-points) on 4 vCPUs (AMD EPYC), summing to 23 s.", "BoltzTraP2, band interpolation and Boltzmann transport, 2 runs (4 atoms, 3 bands): 8 s (112 irreducible k-points) and 8 s (270 irreducible k-points) on 4 vCPUs (AMD EPYC).", "Together these used 2.6 vCPU-minutes."]}}